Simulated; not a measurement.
{"formula": "SbO(PO4)", "space_group": "P2_12_12_1", "property": "band gap under pressure", "method": {"name": "r²SCAN, from cells of slightly less and more volume with the shape and atoms relaxed, at 0 K", "program": "dft", "known_error": "In our tests of r²SCAN on nine mostly stiff crystals without moments, the gap's dE/d ln V was on average 1.0 eV from the measured one and its dE/dP 7 meV per GPa, though a soft crystal's error per GPa can be many times that."}, "notes": ["The slopes leave out spin–orbit coupling, which can change them.", "The remaining notes are on the crystal's structure and ground state.", "The gap in r²SCAN is typically 20 to 30% too narrow, by our tests."], "caution": "Some of these results are doubtful; see the notes after them.", "structure": {"cell": {"a": 4.829, "b": 8.578, "c": 8.983}, "sites": [["Sb", "4a", 0.1195, 0.1479, 0.3976], ["P", "4a", 0.1084, 0.5337, 0.7854], ["O", "4a", 0.0511, 0.5044, 0.9523], ["O", "4a", 0.0837, 0.8261, 0.0368], ["O", "4a", 0.1607, 0.0201, 0.806], ["O", "4a", 0.1791, 0.5914, 0.2428], ["O", "4a", 0.2114, 0.7005, 0.7527]], "relaxed_in": "r²SCAN", "starting_structure": "a guess, made by putting other elements into another crystal's structure, and relaxing or resizing it with learned potentials"}, "values": {"gap_slope_with_pressure_meV_per_GPa": null, "gap_slope_with_log_volume_eV": null, "least_direct_gap_slope_with_log_volume_eV": null, "hydrostatic_bulk_modulus_GPa": 76.9}, "ground_state": {"method": "r²SCAN", "program": "dft", "energy_above_hull_meV_per_atom": 13, "band_gap_eV": 3.49, "band_gap_with_spin_orbit_eV": 3.5, "magnetic_order": "none"}, "notes_on_the_results": {"notes": ["With 2% less and more volume (steps of 0.02 in ln V), and the shape and atoms relaxed, the pressure changes by +1.55 and −1.52 GPa, which is a bulk modulus of 76.9 GPa. Each 1% of volume changes a by 0.23%, b by 0.67% and c by 0.10%.", "The r²SCAN gap changes by +181 meV when squeezed and by −212 meV when stretched. Those make no single slope. The squeezed side alone gives a dE/d ln V of −9.07 eV and the stretched side −10.58, and neither counts as a result.", "The least direct gap changes by +178 meV when squeezed and by −201 meV when stretched. Those make no single slope. The squeezed side alone gives a dE/d ln V of −8.90 eV and the stretched side −10.04, and neither counts as a result.", "The remaining notes are on the crystal's structure and ground state.", "The crystal lies 13 meV per atom above another structure of this formula, a measured one (COD 1530584) in space group C2/c."]}, "run_times": {"this_property": ["r²SCAN relaxation in a fixed cell, 8 runs (28 atoms, 108 k-points): from 37 s (3 steps) to 72 s (6 steps) on 16 vCPUs (Intel Xeon), summing to 6.7 min.", "r²SCAN single point with band energies, 3 runs (28 atoms, 24 k-points, bands at 47 k-points): 16 to 20 s each on 16 vCPUs, summing to 53 s.", "Together these used 2.0 vCPU-hours."]}}